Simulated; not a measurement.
{"formula": "SiC", "space_group": "R3m", "property": "point defect", "of": {"defect": "interstitial C"}, "method": {"name": "HSE06 supercell at one k-point, with the atoms held where r²SCAN left them after a search in PBEsol, and corrected for its size", "program": "VASP 6.6.1, with our DFT code for the band gap and the permittivities, and pydefect 0.10.1 for the correction", "known_error": "This sort of defect wasn't checked systematically, but donors' levels deeper than 0.1 eV were 0.3 eV from measured ones on average, and anion vacancies' 0.5 eV."}, "notes": ["Charges from +4 to −2 were calculated, in a supercell of 120 atoms whose images lie 10.7 Å apart. There, at one mean-value k-point, away from Γ, VASP relaxed 31 defect structures with PBEsol, and then, with r²SCAN, the best at each charge that the defect held. A relaxation stops, often at its first step in the second functional, once it is predicted to gain under 4 meV more in the first or 8 meV in the second, and that gain is counted. One that runs out of steps may have up to 50 meV left. The size correction (after Kumagai and Oba) uses a static permittivity of 9.8 to 10.3 by axis.", "Each charge's spin was chosen in PBEsol, at a k-point that splits degenerate levels, so a higher one may be the true one. Only its likeliest places were calculated, so a lower one may have been missed. Only the nearest neighbours are listed, so longer bonds may be left out.", "The remaining notes are on the crystal's structure and ground state.", "The gap in r²SCAN is typically 20 to 30% too narrow, by our tests."], "caution": "Some of these results are doubtful; see the notes after them.", "values": {"host_band_gap_eV": 2.85, "stable_charges": [2, 1, 0, -1], "transition_levels": [{"charges": "+2/+1", "above_valence_band_eV": 0.83, "below_conduction_band_eV": 2.03}, {"charges": "+1/0", "above_valence_band_eV": 1.58, "below_conduction_band_eV": 1.27}, {"charges": "0/-1", "above_valence_band_eV": 2.56, "below_conduction_band_eV": 0.29}]}, "structure": {"cell": {"a": 3.078, "c": 37.775}, "sites": [["Si", "3a", 0, 0, 0], ["Si", "3a", 0, 0, 0.1334], ["Si", "3a", 0, 0, 0.2668], ["Si", "3a", 0, 0, 0.5334], ["Si", "3a", 0, 0, 0.7334], ["C", "3a", 0, 0, 0.05], ["C", "3a", 0, 0, 0.1833], ["C", "3a", 0, 0, 0.3167], ["C", "3a", 0, 0, 0.5835], ["C", "3a", 0, 0, 0.7835]], "relaxed_in": "r²SCAN", "starting_structure": "a calculated one from the Materials Project"}, "ground_state": {"method": "r²SCAN", "program": "our DFT code", "energy_above_hull_meV_per_atom": 0, "magnetic_order": "none"}, "notes_on_the_results": {"notes": ["VASP then ran HSE06 on five of the defect's structures and on the perfect cell, with the atoms held. Those are the states that were stable in r²SCAN or might become so, and the hybrid hasn't tested any other charge. The valence-band top is the perfect cell's highest level, moved by r²SCAN's step from its k-point to the true top, and the gap of 2.9 eV is HSE06's by our DFT code.", "As the Fermi level rises through the gap, the defect's charge goes from +2 to +1, then 0, then −1. (+2/+1) lies 0.83 eV above the valence-band top and 2.03 eV below the conduction-band bottom. (+1/0) lies 1.58 eV above the valence-band top and 1.27 eV below the conduction-band bottom. (0/−1) lies 2.56 eV above the valence-band top and 0.29 eV below the conduction-band bottom.", "Counting from the valence-band top, the study from r²SCAN's energies, in the same gap, has (+2/+1) at 0.95 eV; (+1/0) at 1.66 eV; (0/−1) at 2.74 eV.", "At a charge of +2, it has 1 C at 1.27 Å. At a charge of +1, with one unpaired electron and 55% of the atoms' spin on one C, it has 1 C at 1.32 Å. At a charge of 0, with two unpaired electrons and 68% of the atoms' spin on two C, it has 1 C at 1.36 Å. At a charge of −1, with one unpaired electron and 63% of the atoms' spin on two C, it has 1 C at 1.42 Å, and one C atom has moved 0.8 Å away from it.", "At a charge of +2, HSE06 leaves a force of 1.3 eV/Å, net of any in the perfect cell, on an atom, so that state might gain up to some tenths of an eV by relaxing.", "HSE06 often makes so wide a gap too narrow, by a few tenths of an eV or, in the widest, by over 2 eV, so levels may lie further from one edge or both than is given, and one just inside the true gap may be missed.", "The remaining notes are on the crystal's structure and ground state.", "Another structure of this formula is level with the crystal within the error of its estimate. The estimate rests on a stored DFT result in VASP's r²SCAN, shifted by a fit to the scale of our DFT code's r²SCAN. Only the shift depends on a structure that a learned potential relaxed."]}, "run_times": {"this_property": ["Our DFT code, r²SCAN single point (10 atoms, 121 k-points): 5 s on 4 vCPUs (AMD EPYC).", "Our DFT code, HSE06 single point with band energies (10 atoms, 121 k-points, bands at 2 k-points): 2.6 min on 16 vCPUs (AMD EPYC).", "Our DFT code, r²SCAN single point with band energies (10 atoms, 200 k-points, bands at 4 k-points): 7 s on 4 vCPUs (AMD EPYC).", "Our DFT code, r²SCAN DFPT Γ-point phonons, permittivity and Born charges with their ground state (10 atoms, 121 k-points, 256-point k-mesh for the density and further k-points of its own for the field's response): 18 s on 16 vCPUs (AMD EPYC).", "pydefect, finite-size charge corrections, 34 runs: 2 to 3 s each on 4 vCPUs, summing to 74 s.", "Its runs, timed or not, include those on the perfect crystal, and the semilocal search for the defect's structures."]}}